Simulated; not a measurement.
{"formula": "CuC6N2H4SCl", "space_group": "Ima2", "property": "piezoelectric response", "method": {"name": "r²SCAN+rVV10, from the Berry phases and stresses of strained cells, the Born charges and the vibrations at Γ, at 0 K, with the response to a field in r²SCAN", "program": "dft", "known_error": "In our tests of r²SCAN on three crystals like wurtzite, d₃₃ was 2 to 20% from the measured one, and a soft crystal's coefficients, or those whose electrons' and atoms' parts largely cancel, can be much further off."}, "notes": ["The H nuclei's zero-point motion is left out, and can change the response greatly where a hydrogen bond is short or a group of atoms turns easily.", "The coefficients are the independent ones of one domain, in Voigt's notation, with x along a and y in the plane of a and b. e is for a held strain, and d for a free crystal. Both change sign in the inverted crystal.", "The remaining notes are on the crystal's structure and ground state.", "r²SCAN binds monovalent Cu in halides too weakly against divalent Cu and the metal, by 0.3 to 0.5 eV for each Cu atom in our tests against measurement. So it makes the real CuCl, CuBr and CuI unstable, and halides with less Cu too stable.", "r²SCAN+rVV10 puts Cu's and Ag's filled d levels too high, so such a compound's gap is typically 0.6 to 1.1 eV too narrow, and can close."], "caution": "Some of these results are doubtful; see the notes after them.", "structure": {"cell": {"a": 12.108, "b": 3.728, "c": 15.456}, "sites": [["Cu", "4a", 0, 0, 0], ["C", "8c", 0.1323, 0.2376, 0.3085], ["C", "8c", 0.191, 0.1227, 0.8794], ["C", "8c", 0.1914, 0.0973, 0.2408], ["N", "8c", 0.1474, 0.5238, 0.4518], ["H", "8c", 0.043, 0.2559, 0.8082], ["H", "8c", 0.1472, -0.0135, 0.186], ["S", "4b", 0.25, 0.6522, 0.5137], ["Cl", "4a", 0, 0, 0.5948]], "relaxed_in": "r²SCAN+rVV10", "starting_structure": "a measured one from the Crystallography Open Database"}, "values": {"largest_longitudinal_e_C_per_m2": 0.23, "largest_longitudinal_d_pC_per_N": null, "largest_shear_d_pC_per_N": null, "size_of_hydrostatic_d_pC_per_N": 7.9, "largest_longitudinal_g_mV_m_per_N": null, "largest_thickness_coupling_k2_percent": 4.7, "largest_shear_thickness_coupling_k2_percent": null, "largest_clamped_film_e31f_C_per_m2": 0.15, "largest_harvesting_figure_GPa": 0.54, "e_C_per_m2": {"e15": 0.08, "e24": 0.16, "e31": 0.05, "e32": 0.16, "e33": 0.16}, "d_pC_per_N": null, "elastic_constants_GPa": {"C11": 110, "C12": 10.8, "C13": 10.7, "C22": 26.3, "C23": 12.3, "C33": 28.2, "C44": 6.3, "C55": 3.5, "C66": 1.6}}, "ground_state": {"method": "r²SCAN+rVV10", "program": "dft", "energy_above_hull_meV_per_atom": 294, "magnetic_order": "none"}, "notes_on_the_results": {"notes": ["Strain coefficients, for a free crystal, as calculated but too unsure to count: d₁₅ = 22.2, d₂₄ = 25.4, d₃₁ = −0.4, d₃₂ = 4.3 and d₃₃ = 4.0 pC/N.", "The longitudinal e is largest in size along (x, y, z) = (0.00, 0.70, 0.71), at +0.23 C/m². Of that, −0.08 comes from the electrons with the atoms held, and +0.31 from the atoms' shifts.", "A plate's most nearly longitudinal thickness vibration has a coupling k² of up to 4.7%, with the plate's normal along (x, y, z) = (0.00, 0.72, 0.69). Along it, the static permittivity with the cell held is 4.5, and the stiffness against stretching is 26 GPa. A shear thickness vibration's k² is too unsure to count as a result, since a small error in the forces would change it by more than a quarter.", "In a film that its substrate holds in the plane, the transverse coefficient e₃₁,f, which is the charge on its faces for a stretch in the plane, is up to 0.15 C/m² in size, with the film's normal along (x, y, z) = (0.00, 0.87, 0.50). With that normal, e₃₁,f is −0.15 C/m² for a stretch along (x, y, z) = (0.00, −0.50, 0.87), against −0.06 for one across that. Of the −0.15, +0.12 comes from the electrons with the atoms held, and −0.27 from the atoms' shifts, to which the vibration at 184 cm⁻¹ (77% Cl and 16% Cu, by kinetic energy) gives −0.23. The harvesting figure e₃₁,f²/ε is up to 0.54 GPa, with the normal along (x, y, z) = (0.00, 0.86, 0.50), where the film's relative permittivity is 4.8.", "The strain coefficients d are too unsure to count one by one, since together they would change by more than a quarter with C₁₁, C₂₂, … C₆₆ each 1 GPa stiffer and the vibrations stiffer by their likely error. Most of that change comes from the vibrations, the lowest of which is at 32 cm⁻¹. So stiffened, the largest longitudinal d would be 8.6 pC/N, a plate's largest voltage coefficient g would be 210 mV m/N and the largest shear coefficient would be 16.3 pC/N. The hydrostatic coefficient, which is the polarisation that an equal pressure on all sides gives, is less sensitive, and is 7.9 pC/N in size. For a field along the polar axis, in whichever sense gives the larger result, the least of the three principal strain coefficients is −0.4 pC/N. That is no further from zero than its error of 0.8 pC/N, so its sign isn't settled.", "Those oversensitive figures came out as follows: the shear k² 9.2%, the largest longitudinal d 12.3 pC/N, a plate's largest g 284.6 mV m/N and the largest shear coefficient 25.4 pC/N.", "The lowest vibration at Γ, at 32 cm⁻¹, is too near zero to tell whether the crystal would distort.", "The remaining notes are on the crystal's structure and ground state.", "Its volume ends 6% smaller than in the measured structure from which it began. The calculation leaves out thermal and zero-point expansion."]}, "run_times": {"this_property": ["r²SCAN+rVV10 finite-difference Γ-point phonons with their ground state, 2 runs (30 atoms): 6.2 min (81 k-points) and 21 min (324 k-points) on 16 vCPUs (AMD EPYC).", "r²SCAN DFPT permittivity and Born charges with their ground state (30 atoms, 81 k-points, further k-points of its own for the field's response): 29 s on 16 vCPUs (AMD EPYC).", "r²SCAN+rVV10 single point with Berry-phase polarisation, 7 runs (30 atoms, 12×12×12 k-mesh): 70 s to 2.5 min each on 16 vCPUs (AMD EPYC), summing to 15 min.", "Together these used 11 vCPU-hours."]}}